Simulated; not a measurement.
{"formula": "LuPdGe", "space_group": "Imm2", "property": "electric field gradients and quadrupole couplings", "method": {"name": "r²SCAN", "program": "our DFT code", "known_error": "In our tests on 74 crystals, 83 quadrupole couplings of various elements lay typically 10% from the measured ones, and within 25% four times in five, though small ones can be far off."}, "notes": ["The gradients are for atoms at rest. Vzz is the tensor's principal value of largest size. A coupling is the size of eQVzz/h, for the isotope's tabulated quadrupole moment Q (Stone, IAEA, INDC(NDS)-0833, 2021). A site's number counts its element's sites in the structure's order.", "Spin–orbit coupling is left out, which can move the gradients at and beside Lu. In our tests it moved some heavy elements' by next to nothing, and Bi's in Bi₂Se₃ by over half."], "caution": "Some of these results are doubtful; see the notes after them.", "structure": {"cell": {"a": 4.321, "b": 20.444, "c": 7.536}, "sites": [["Lu", "2a", 0, 0, 0], ["Lu", "2b", 0, 0.5, 0.0833], ["Lu", "4d", 0, 0.1664, 0.0757], ["Lu", "4d", 0, 0.3325, 0.9979], ["Pd", "4d", 0, 0.1052, 0.707], ["Pd", "4d", 0, 0.2689, 0.3641], ["Pd", "4d", 0, 0.4277, 0.7119], ["Ge", "4d", 0, 0.0655, 0.3822], ["Ge", "4d", 0, 0.2378, 0.6924], ["Ge", "4d", 0, 0.4074, 0.3798]], "relaxed_in": "r²SCAN", "starting_structure": "a calculated one from the Materials Project"}, "values": {"sites": {"Lu1": {"Vzz_1e21_V_per_m2": 4.07, "asymmetry": 0.01, "isotope": "175Lu", "quadrupole_coupling_size_MHz": 344, "highest_NQR_line_MHz": 73.6}, "Lu2": {"Vzz_1e21_V_per_m2": 4.24, "asymmetry": 0.86, "isotope": "175Lu", "quadrupole_coupling_size_MHz": 358, "highest_NQR_line_MHz": 70.6}, "Lu3": {"Vzz_1e21_V_per_m2": 4.99, "asymmetry": 0.26, "isotope": "175Lu", "quadrupole_coupling_size_MHz": 421, "highest_NQR_line_MHz": 89.6}, "Lu4": {"Vzz_1e21_V_per_m2": -2.85, "asymmetry": 0.28, "isotope": "175Lu", "quadrupole_coupling_size_MHz": 240, "highest_NQR_line_MHz": 51.0}, "Pd1": {"Vzz_1e21_V_per_m2": 4.53, "asymmetry": 0.09, "isotope": "105Pd", "quadrupole_coupling_size_MHz": 72.3, "highest_NQR_line_MHz": 21.7}, "Pd2": {"Vzz_1e21_V_per_m2": 8.01, "asymmetry": 0.09, "isotope": "105Pd", "quadrupole_coupling_size_MHz": 128, "highest_NQR_line_MHz": 38.3}, "Pd3": {"Vzz_1e21_V_per_m2": 12.8, "asymmetry": 0.1, "isotope": "105Pd", "quadrupole_coupling_size_MHz": 204, "highest_NQR_line_MHz": 61.1}, "Ge1": {"Vzz_1e21_V_per_m2": 10.1, "asymmetry": 0.24, "Vzz_axis": "towards a neighbouring Ge", "isotope": "73Ge", "quadrupole_coupling_size_MHz": 47.7, "highest_NQR_line_MHz": 7.91}, "Ge2": {"Vzz_1e21_V_per_m2": 5.35, "asymmetry": 0.2, "Vzz_axis": "at 75° to its shortest bond (to Pd)", "isotope": "73Ge", "quadrupole_coupling_size_MHz": 25.4, "highest_NQR_line_MHz": 4.21}, "Ge3": {"Vzz_1e21_V_per_m2": 8.29, "asymmetry": 0.08, "Vzz_axis": "towards a neighbouring Pd", "isotope": "73Ge", "quadrupole_coupling_size_MHz": 39.3, "highest_NQR_line_MHz": 6.54}}}, "ground_state": {"method": "r²SCAN", "program": "our DFT code", "energy_above_hull_meV_per_atom": 0, "magnetic_order": "none"}, "notes_on_the_results": {"notes": ["By Löwdin's projections, Ge1's p orbital along the axis of Vzz holds 0.90 electrons, and the two across it 1.10 each on average; Ge2's p orbital along the axis of Vzz holds 1.04 electrons, and the two across it 1.10 each on average; Ge3's p orbital along the axis of Vzz holds 0.99 electrons, and the two across it 1.10 each on average. These counts move charge from anions to cations, so they compare only between sites with like neighbours, and to about 0.03 electron. In our tests such counts followed large changes of a gradient, but not always those of about 10%.", "The gradient at Pd1, Pd2 and Pd3 is what is left of large parts that cancel. In our repeats of gradients over 0.3 × 10²¹ V/m² that passed our other checks, our DFT code's and VASP's sizes differed by over a quarter at 3 of 36 sites of Pd and 12 of 55 of Pt.", "At Lu1, Lu2, Lu3, Lu4, Pd1, Pd2 and Pd3, a coarser mesh of k-points may change the gradient by up to a quarter, or by 0.04 × 10²¹ V/m² where it is small.", "Where the asymmetry is near 1, Vzz's sign and axis say little."]}, "run_times": {"this_property": ["Our DFT code, r²SCAN single point with electric field gradients, 2 runs (18 atoms): 65 s (288 k-points) and 2.3 min (768 k-points) on 16 vCPUs (AMD EPYC).", "Our DFT code, r²SCAN single point (18 atoms, 288 k-points): 80 s on 16 vCPUs (AMD EPYC).", "Together these used 76 vCPU-minutes."]}}